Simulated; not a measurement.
{"formula": "MnRu4Ge3", "space_group": "I4/mmm", "property": "magnetic moments under pressure", "method": {"name": "r²SCAN, from cells of slightly less and more volume with the shape and atoms relaxed, at 0 K", "program": "dft", "known_error": "In our tests of r²SCAN on three strongly magnetic metals, the net moment's fall with pressure was within 12% of the measured one in two of them, but three times too small in YFe₂, and in 29 crystals whose d ln m/d ln V was 1 or more, another meta-GGA found no magnetic order in half, and typically differed by a factor of two in the rest."}, "notes": ["The remaining notes are on the crystal's structure and ground state.", "r²SCAN can give a metal moments that are too large, or that the real one lacks, and can choose the wrong order."], "caution": "Some of these results are doubtful; see the notes after them.", "structure": {"cell": {"a": 4.239, "c": 12.023}, "sites": [["Mn", "2a", 0, 0, 0], ["Ru", "8g", 0, 0.5, 0.1268], ["Ge", "2b", 0, 0, 0.5], ["Ge", "4e", 0, 0, 0.2451]], "relaxed_in": "r²SCAN", "starting_structure": "a calculated one from the Alexandria database"}, "values": {"log_moment_slope_with_log_volume": 0.71, "hydrostatic_bulk_modulus_GPa": 228}, "ground_state": {"method": "r²SCAN", "program": "dft", "energy_above_hull_meV_per_atom": 44, "magnetic_order": "antiferromagnetic"}, "notes_on_the_results": {"notes": ["With 2% less and more volume (steps of 0.02 in ln V), and the shape and atoms relaxed, in the same magnetic order, the pressure changes by +4.80 and −4.32 GPa, which is a bulk modulus of 228 GPa. Each 1% of volume changes a by 0.33% and c by 0.34%.", "The integral of the spin density's size, which is 0.56 μB per atom, changes by −1.40% when squeezed and by +1.44% when stretched, so d ln m/d ln V is 0.71.", "Its elastic constants didn't settle whether the structure is mechanically stable, and these results are for it with its symmetry kept.", "The remaining notes are on the crystal's structure and ground state.", "In its magnetic order, a distortion strains the crystal by up to 0.2% and shifts atoms by up to 0.01 Å, which is averaged out in the structure that is given."]}, "run_times": {"this_property": ["r²SCAN relaxation in a fixed cell, 9 runs (16 atoms, 480 k-points, spin-polarised): from 37 s to 98 s (both of those: 4 steps) on 16 vCPUs, summing to 10 min."]}}